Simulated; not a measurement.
{"formula": "BaCuThS4", "space_group": "P2_1/m", "property": "relaxed structure and formation energy", "method": {"name": "r²SCAN", "program": "our DFT code", "known_error": "On compounds other than oxides and halides in our tests, it missed measured formation enthalpies by 0.06 eV per atom and volumes by 1.6% on average. Its competing phases and elements may have used any of our builds. Put on one zero, their energies agreed within 0.13 meV per atom in nine of ten, but about one magnetic run in fifty ended in another state."}, "notes": ["A learned potential took the relaxation's first steps, and DFT finished it. No distortion of lower symmetry was looked for, except any that an order of spins or orbitals brings, so the crystal may be unstable against one.", "The values with spin–orbit coupling rest on a further run, with no atom moved. All the others leave it out. In our tests on ThN and ThTe, the coupling raised the formation energy by 0.01 eV per atom in our DFT code, but by 0.06 and 0.03 in VASP.", "The hull is built from a list of measured and predicted phases of these elements, in the same method. Most of those were relaxed by a learned potential and then loosely by DFT, which in a few left the potential's cell as it was.", "In our tests the cohesive energies of 22 transition metals missed by 0.4 eV per atom on average, and a compound carries its elements' errors in proportion.", "In our tests the cohesive energies of Th to Cm missed by up to 1 eV per atom.", "The states at the Fermi level are averaged over about 0.1 eV.", "A label such as S1 counts that element's sites, in the structure's order.", "The formation energy is relative to bcc Ba, fcc Cu, fcc Th and orthorhombic S₈.", "Our list of phases has no other structure of this formula, so none was compared.", "Thorium has no stable isotope, so this crystal is radioactive."], "values": {"formation_energy_eV_per_atom": -1.789, "energy_above_hull_meV_per_atom": 24, "cohesive_energy_eV_per_atom": 5.17, "band_gap_eV": 0.0, "states_at_fermi_level_per_eV_per_atom": 0.1, "unenhanced_sommerfeld_coefficient_mJ_per_K2_per_mol_of_atoms": 0.22, "density_g_per_cm3": 5.65, "volume_Å3_per_atom": 23.54, "magnetic_order": "none", "formation_energy_with_spin_orbit_eV_per_atom": -1.787, "band_gap_with_spin_orbit_eV": 0.0, "states_at_fermi_level_with_spin_orbit_per_eV_per_atom": 0.1, "dimensions_of_bonding": 3, "is_polar": false, "nearest_neighbours_Å": {"Cu–S": 2.25, "Th–S": 2.76, "Ba–S": 3.13}, "neighbours": {"Ba": "8 S at 3.13 to 3.34 Å", "Cu": "4 S (2 at 2.25, 1 at 2.28 and 1 at 2.29 Å) and 1 Th at 3.24 Å [CuS₄, with angles of 86, 108, 115 and 118°]", "Th": "8 S at 2.76 to 3.09 Å and 1 Cu at 3.24 Å", "S1": "1 Cu at 2.29 Å, 3 Th (1 at 2.80 and 2 at 3.09 Å) and 1 Ba at 3.18 Å", "S2": "1 Cu at 2.28 Å, 1 Th at 2.76 Å and 3 Ba (1 at 3.13 and 2 at 3.15 Å)", "S3": "1 Cu at 2.25 Å, 2 Th at 2.93 and 2.95 Å and 2 Ba at 3.32 and 3.34 Å"}, "shortest_distances_of_other_pairs_Å": {"Ba–Cu": 3.7}, "lowest_mixture_of_other_formulas": [{"formula": "BaTh2S5", "space_group": "P2_1/c", "share_of_atoms": 0.381, "formation_energy_eV_per_atom": -2.402, "structure_is_from": "the Materials Project"}, {"formula": "Ba2Cu2ThS5", "space_group": "C2/m", "share_of_atoms": 0.318, "formation_energy_eV_per_atom": -1.814, "structure_is_from": "the Materials Project"}, {"formula": "CuS", "space_group": "R-3m", "share_of_atoms": 0.159, "formation_energy_eV_per_atom": -0.293, "structure_is_from": "our own calculations"}, {"formula": "Ba2ThS6", "space_group": "P4_2/nmc", "share_of_atoms": 0.143, "formation_energy_eV_per_atom": -1.926, "structure_is_from": "the Materials Project"}], "energy_above_that_mixture_meV_per_atom": 24}, "structure": {"cell": {"a": 6.814, "b": 5.837, "c": 8.685, "beta": 107.4}, "sites": [["Ba", "2e", 0.2386, 0.25, 0.4387], ["Cu", "2e", 0.7369, 0.25, 0.8172], ["Th", "2e", 0.2357, 0.25, 0.9385], ["S", "2e", 0.9215, 0.25, 0.0853], ["S", "2e", 0.9326, 0.25, 0.6448], ["S", "4f", 0.4863, 0.5137, 0.7795]], "relaxed_in": "r²SCAN", "before_relaxation": {"source": "a calculated one from the Alexandria database", "space_group": "P2_1/m", "cell": {"a": 6.85, "b": 5.827, "c": 8.734, "beta": 107.16}, "sites": [["Ba", "2e", 0.2373, 0.25, 0.4385], ["Cu", "2e", 0.7403, 0.25, 0.8195], ["Th", "2e", 0.2357, 0.25, 0.9399], ["S", "2e", 0.9218, 0.25, 0.0864], ["S", "2e", 0.9364, 0.25, 0.647], ["S", "4f", 0.4856, 0.5134, 0.7808]]}}, "notes_on_the_results": {"notes": ["Through its 8 S, Ba shares faces with 2 Th, edges with 4 Ba, 3 Cu and 2 Th, and corners with 2 Ba, 2 Cu and 4 Th. Through its 4 S, Cu shares edges with 3 Ba and 4 Th, and corners with 2 Ba. Through its 8 S, Th shares faces with 2 Ba, edges with 2 Ba, 4 Cu and 4 Th, and corners with 4 Ba and 2 Th.", "The CuS in the mixture lies 8 meV per atom below a measured form, which is in space group P6_3/mmc (COD 9009723).", "No lower state came from starting with parallel spins."]}, "run_times": {"relaxation_and_ground_state": ["The learned potential PET-MAD, first guess at the structure, which DFT may not use (14 atoms): 14 s on 4 vCPUs (Intel Xeon).", "Our DFT code, r²SCAN single point, 2 runs (14 atoms): 21 s (96 k-points, light settings) and 33 s (36 k-points, spin-polarised) on 4 vCPUs (Intel Xeon).", "Our DFT code, r²SCAN single point, 3 runs (14 atoms): from 11 s (96 k-points, spin-polarised, light settings) to 16 s (280 k-points) on 16 vCPUs (Intel Xeon), summing to 40 s.", "Our DFT code, r²SCAN relaxation, 2 runs (14 atoms): 23 s (120 k-points, 6 steps) and 34 s (280 k-points, 5 steps) on 16 vCPUs (Intel Xeon).", "Our DFT code, r²SCAN single point with band energies (14 atoms, 150 k-points, bands at 216 k-points): 27 s on 16 vCPUs (Intel Xeon).", "Our DFT code, r²SCAN single point with density of states (14 atoms, 80 k-points, 640-point k-mesh for the density of states): 14 s on 16 vCPUs (Intel Xeon).", "Our DFT code, r²SCAN+SOC single point with density of states (14 atoms, 80 k-points, 640-point k-mesh for the density of states): 1.8 min on 16 vCPUs (Intel Xeon).", "Together these used 70 vCPU-minutes."]}}